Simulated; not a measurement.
{"formula": "DySI", "space_group": "Pmmn", "property": "infrared spectrum", "method": {"name": "r²SCAN+rVV10, from the harmonic vibrations at Γ and the Born charges, with the response to a field in r²SCAN", "program": "our DFT code", "known_error": "In our tests of r²SCAN on 200 measured infrared and Raman lines of 41 crystals, half of the frequencies were within 1.6% and nine in ten within 7%, soft ones worst, but no intensity was compared with a measurement; none of those tests used our PAW files with 4f in the core."}, "notes": ["By symmetry, the optical modes are 3Ag + 3B2g + 3B3g, seen in Raman spectra alone; and 2B1u + 2B2u + 2B3u, seen in infrared spectra alone.", "Only a few kinds of bond are examined in naming a mode's motion, so it may also stretch others.", "The lines are at their harmonic, transverse frequencies. Stability away from Γ wasn't calculated. Intensities are areas, averaged over directions and for a mole of the formula as it's written. A relative one has the largest as 100, and is null where symmetry forbids the line. Brackets give the direction of the field that is absorbed. Only the main shares of the kinetic energy are given.", "The values leave out spin–orbit coupling.", "The remaining notes are on the crystal's structure and ground state.", "Dy is calculated as trivalent, with its 4f electrons held in the core, so their moment and levels are left out. Its PAW file is pslibrary's, regenerated with an added f projector that was set by agreement with VASP.", "The gap in r²SCAN+rVV10 is usually too narrow, but the 4f levels that are left out, above all Pr's and Tb's, can really lie inside a wide gap, and make the real one narrower still.", "With spin–orbit coupling a gap in r²SCAN+rVV10 is usually too narrow, so it needn't be nearer the real one than the gap without.", "The ground state's values with spin–orbit coupling are our DFT code's without it, plus the changes that VASP finds in r²SCAN, since our DFT code can't add it with our PAW files that hold 4f electrons in the core."], "caution": "The crystal's structure or ground state is in some doubt; see the notes after the results.", "structure": {"origin_choice": 2, "cell": {"a": 4.158, "b": 5.33, "c": 9.15}, "sites": [["Dy", "2a", 0.25, 0.25, 0.1219], ["S", "2b", 0.25, 0.75, 0.0717], ["I", "2b", 0.25, 0.75, 0.6379]], "relaxed_in": "r²SCAN+rVV10", "starting_structure": "a calculated one from the Materials Project"}, "values": {"infrared_active_lines": 6, "strongest_line_cm-1": 247, "its_intensity_km_per_mol": 488, "total_intensity_km_per_mol": 923, "highest_polar_longitudinal_frequency_cm-1": 337, "lines": [{"frequency_cm-1": 37, "symmetry": "B2u (∥ b)", "relative_intensity": 1, "raman_active": false, "kinetic_energy": "I 60%, Dy 34%"}, {"frequency_cm-1": 45, "symmetry": "B3g", "relative_intensity": null, "raman_active": true, "kinetic_energy": "I 100%"}, {"frequency_cm-1": 57, "symmetry": "B2g", "relative_intensity": null, "raman_active": true, "kinetic_energy": "I 54%, Dy 44%"}, {"frequency_cm-1": 69, "symmetry": "Ag", "relative_intensity": null, "raman_active": true, "kinetic_energy": "I 55%, Dy 40%"}, {"frequency_cm-1": 87, "symmetry": "B3g", "relative_intensity": null, "raman_active": true, "kinetic_energy": "Dy 96%"}, {"frequency_cm-1": 96, "symmetry": "B3u (∥ a)", "relative_intensity": 13, "raman_active": false, "kinetic_energy": "I 60%, Dy 37%"}, {"frequency_cm-1": 104, "symmetry": "B2g", "relative_intensity": null, "raman_active": true, "kinetic_energy": "Dy 53%, I 46%"}, {"frequency_cm-1": 138, "symmetry": "B1u (∥ c)", "relative_intensity": 5, "raman_active": false, "kinetic_energy": "I 60%, Dy 35%"}, {"frequency_cm-1": 160, "symmetry": "Ag", "relative_intensity": null, "raman_active": true, "kinetic_energy": "Dy 49%, I 45%"}, {"frequency_cm-1": 198, "symmetry": "B3u (∥ a)", "relative_intensity": 52, "raman_active": false, "kinetic_energy": "S 87%", "motion": "stretches Dy–S"}, {"frequency_cm-1": 215, "symmetry": "Ag", "relative_intensity": null, "raman_active": true, "kinetic_energy": "S 90%", "motion": "stretches Dy–S"}, {"frequency_cm-1": 234, "symmetry": "B2g", "relative_intensity": null, "raman_active": true, "kinetic_energy": "S 96%", "motion": "stretches Dy–S"}, {"frequency_cm-1": 245, "symmetry": "B1u (∥ c)", "relative_intensity": 19, "raman_active": false, "kinetic_energy": "S 85%", "motion": "stretches Dy–S"}, {"frequency_cm-1": 247, "symmetry": "B2u (∥ b)", "relative_intensity": 100, "raman_active": false, "kinetic_energy": "S 85%", "motion": "stretches Dy–S"}, {"frequency_cm-1": 314, "symmetry": "B3g", "relative_intensity": null, "raman_active": true, "kinetic_energy": "S 96%", "motion": "stretches Dy–S"}]}, "ground_state": {"method": "r²SCAN+rVV10", "program": "our DFT code", "energy_above_hull_meV_per_atom": 0, "magnetic_order_without_4f_moments": "none"}, "notes_on_the_results": {"notes": ["The Born charges, as means over directions and each element's atoms, are 3.64 for Dy, −2.49 for S and −1.15 for I. A line's dipole needn't follow from the mean Born charges, since their principal values run from 2.63 to 4.25 for Dy, from −3.60 to −1.41 for S and from −1.80 to −0.42 for I.", "The remaining notes are on the crystal's structure and ground state.", "The ground state's band edges weren't searched for again with spin–orbit coupling, so its gap with that may be too wide."]}, "run_times": {"this_property": ["Our DFT code, r²SCAN+rVV10 finite-difference Γ-point phonons with their ground state (6 atoms, 105 k-points): 1.8 min on 16 vCPUs (AMD EPYC).", "Our DFT code, r²SCAN DFPT permittivity and Born charges with their ground state (6 atoms, 105 k-points, 192-point k-mesh for the field's response in a reduced basis, 480-point k-mesh for the sum of the electric susceptibility): 70 s on 16 vCPUs (AMD EPYC).", "Together these used 47 vCPU-minutes."]}}